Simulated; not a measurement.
{"formula": "La2CoSi", "space_group": "P2_1/m", "property": "plasma frequency and Fermi velocity", "method": {"name": "r²SCAN", "program": "The DFT code and BoltzTraP2 26.3.1", "known_error": "In our tests on 28 metals, its plasma frequencies missed the measured ones by 13% in the median and were mostly too high, most of all in the magnets Fe and FeSn, at 1.7 and 2.6 times the measured."}, "notes": ["BoltzTraP2 interpolated the bands from 8020 irreducible k-points. The sums over the Fermi surface are at 300 K, without spin–orbit coupling. The plasma frequency is Drude's, unscreened. All electrons are taken to have one mean free path λ, which isn't calculated. Correlations that make electrons heavier are left out.", "These are the figures of the magnetic order that is given, and can change much with that order.", "The remaining notes are on the crystal's structure and ground state.", "r²SCAN puts the magnetic metals Cr, Fe and Co too low in energy beside many of their compounds, so one that has been made can seem unstable, most of all where that element is among its competing phases.", "r²SCAN can give a metal moments that are too large, or that the real one lacks, and can choose the wrong order."], "caution": "The crystal's structure or ground state is in some doubt; see the notes after the results.", "structure": {"cell": {"a": 6.054, "b": 4.329, "c": 8.206, "beta": 109.89}, "sites": [["La", "2e", 0.2281, 0.25, 0.4181], ["La", "2e", 0.2311, 0.25, 0.9568], ["Co", "2e", 0.4942, 0.25, 0.7531], ["Si", "2e", 0.6578, 0.25, 0.2883]], "relaxed_in": "r²SCAN", "starting_structure": "a calculated one from the Alexandria database"}, "values": {"plasma_frequency_eV": 1.59, "rms_fermi_velocity_1e5_m_per_s": 1.78, "resistivity_times_mean_free_path_1e-16_ohm_m2": 38.4, "lowest_plasma_frequency_eV": 0.98, "highest_plasma_frequency_eV": 2.15, "resistivity_times_mean_free_path_along_best_axis_1e-16_ohm_m2": 21.9, "resistivity_times_mean_free_path_along_worst_axis_1e-16_ohm_m2": 85.6}, "ground_state": {"method": "r²SCAN", "program": "dft", "energy_above_hull_meV_per_atom": 89, "magnetic_order": "antiferromagnetic"}, "notes_on_the_results": {"notes": ["The plasma frequency is 2.15 eV along b, 1.42 at 9° from [10−1] and 0.98 at 10° from [101], with a root mean square of 1.59. On their own k-mesh, these sums have 0.77 states per eV and atom at the Fermi level.", "The resistivity times λ is 21.9 × 10⁻¹⁶ Ω m² along b, 47.9 at 12° from [10−1] and 85.6 at 6° from [101], with a harmonic mean of 38.4.", "The remaining notes are on the crystal's structure and ground state.", "Another structure of this formula, one from Alexandria in space group R3m, lies 32 meV per atom below the crystal."]}, "run_times": {"this_property": ["r²SCAN single point with band energies, 33 runs (16 atoms, 240 k-points, spin-polarised): from 82 s (bands at 52 k-points) to 7.4 min (bands at 502 k-points) on 16 vCPUs (Intel Xeon), summing to 86 min.", "BoltzTraP2, band interpolation and Boltzmann transport, 5 runs (16 atoms, 22 bands): from 5 s (52 irreducible k-points) to 48 s (2,821 irreducible k-points) on 4 vCPUs (AMD EPYC), summing to 75 s.", "BoltzTraP2, band interpolation and Boltzmann transport (16 atoms, 22 bands, 8,020 irreducible k-points): 3.1 min on 32 vCPUs (Intel Xeon).", "Together these used 25 vCPU-hours."]}}